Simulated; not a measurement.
{"formula": "Dy4RhCd", "space_group": "F-43m", "property": "Bader charges", "method": {"name": "r²SCAN, with Bader's analysis of the density", "program": "our DFT code", "known_error": "In our tests on ten compounds of lanthanides with 4f in the core, our DFT code's charge on the lanthanide was 0.03 to 0.08 e higher than VASP's, and no other element's differed by more."}, "notes": ["Sites are numbered by element in the order of the structure's list, and are given only where an element's atoms differ by 0.05 e or more.", "A Bader charge is not an oxidation state: in a salt it's usually smaller, and in an alloy it also counts how the atoms share the space.", "Our own script averages the atoms' charges, and gives any maximum of the density on a bond between two like atoms of a non-metal or metalloid to those atoms.", "Electrons between the atoms, as in an electride, count as an atom's unless the density has a maximum there.", "The remaining notes are on the crystal's structure and ground state.", "Dy is calculated as trivalent, with its 4f electrons held in the core, so their moment and levels are left out. Its PAW file is pslibrary's, regenerated with an added f projector that was set by agreement with VASP."], "structure": {"cell": {"a": 13.514}, "sites": [["Dy", "16e", 0.0992, 0.0992, 0.0992], ["Dy", "24f", 0.3133, 0, 0], ["Dy", "24g", 0.5604, 0.25, 0.25], ["Rh", "16e", 0.8922, 0.8922, 0.8922], ["Cd", "16e", 0.3304, 0.3304, 0.3304]], "relaxed_in": "r²SCAN", "starting_structure": "a calculated one from the Materials Project"}, "values": {"mean_charges_e": {"Dy": 0.95, "Rh": -2.39, "Cd": -1.38}, "charges_of_unlike_sites_e": {"Dy1": 1.2, "Dy2": 0.7, "Dy3": 1.04}, "mean_basin_volumes_Å3": {"Dy": 22.7, "Rh": 31.2, "Cd": 31.9}, "electrons_outside_the_atoms_per_formula_unit": null}, "ground_state": {"method": "r²SCAN", "program": "our DFT code", "energy_above_hull_meV_per_atom": 0, "magnetic_order_without_4f_moments": "none"}, "notes_on_the_results": {"notes": ["The density has maxima away from the nuclei, whose electrons belong to no atom.", "Some maxima of the density away from the nuclei are so faint that a small change of the density could remove them, so we give no value for the electrons outside the atoms. Summed over a formula unit's atoms, the charges equal the number of those electrons, so the mean charges share that doubt.", "The remaining notes are on the crystal's structure and ground state.", "In r²SCAN the crystal came out without moments, but a metal with much Dy can have a lower state with weak 5d moments, as the element has. Its formation energy, and any height above the hull, would then be slightly too high."]}, "run_times": {"this_property": ["Our DFT code, r²SCAN single point with Bader charges (24 atoms, 6×6×6 k-mesh): 44 s on 16 vCPUs (AMD EPYC)."]}}